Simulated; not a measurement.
{"material": "amorphous Y₀.₈Si₀.₂O₁.₆ on monolayer WSe₂", "family": "amorphous insulators on monolayer channels", "design": {"channel": "WSe2", "host": "Y", "guest": "Si", "share": 0.2, "nitrogen": 0}, "what": "one periodic stack of amorphous Y₀.₈Si₀.₂O₁.₆ and monolayer WSe₂, with two interfaces", "formula": "W12Y36H8O76Se24Si9", "method": "A stack is periodic, with one perfect trigonal prismatic sheet of 12 formula units between the two faces of a film of the insulator. The film was melted and quenched alone by the learned potential PET-MAD, with every mass set to 25 u, and four hydrogens on each face, which extra anions balance (two H₂O in an oxide). Restraints kept it within 21 Å, the anions apart, and each hydrogen on an anion near its face. That potential, with D3's dispersion, laid the sheet on the film and set the stack's height. Then r²SCAN+rVV10 relaxed its atoms for up to about eight steps at Γ, and r²SCAN at one other k-point lined up the sheet and the film's middle by the potentials at their atoms. The insulator's edges are medians over 6 cells of the glass alone, which PET-MAD quenched and r²SCAN relaxed. They are from PBE0 with 1/ε∞ of exact exchange, in one snapshot of PET-MAD's zero-point and 300 K vibrations. The sheet is cut from the 2H crystal, as r²SCAN+rVV10 relaxes that. Its edges are the free sheet's in HSE06, each moved as spin–orbit coupling moves r²SCAN's. The code is our DFT code, but for the crystal, the spin–orbit shifts and the glass's ε∞, which are VASP's.", "check_against_measurements": {"summary": "This method failed its check, against 20 barriers for holes by photoemission on MoS₂ and WS₂ of one or more layers. A change of insulator was 1.31 eV off (root mean square), where 0.5 was allowed and predicting no change gives 1.28. The values were 1.0 eV off, and the worst, one each of TiO₂ and ZnO, 2.5 eV. Three changes of channel on silica were 0.95 eV off, against 0.57. Six conduction edges by internal photoemission were from 0.4 eV too low to 1.4 eV too high. These figures are from before hydrogen was tethered to the anions in the melt. The channel's gap, which the barrier for electrons subtracts, is unchecked, as are the density, the permittivity and the bonds.", "properties": {}}, "caveats": ["The barriers rest on the dipoles of the film's faces, which the potential and the assumed amount of hydrogen set, and the standard errors leave that out. The potential feels no long-range field, and nothing keeps a film unpolarised. So a stack's barriers are for the film's middle, between faces whose own can differ by 2 eV. An insulator that is grown on a sheet may meet it quite differently, and its screening of the sheet's gap isn't included.", "A stack has a gap if r²SCAN gives it over 0.3 eV at its one k-point. The others are averaged in, and the mean is unsound if they are the majority.", "By our own rule, a cell is partly crystallised if its cations' strongest Bragg peak is over half a perfect crystal's. Glassy ones have 0.15 to 0.4 of it, and some lie between.", "The hybrid's gaps of these glasses can miss those of real films by about 2 eV either way. Silica's is 9.9 eV against a measured 8.9 (Afanas'ev and Stesmans, 2000).", "The quick quench leaves defects in some films, such as molecules of water, or silicon with under four anions."], "this_stack": {"electron_barrier_ev": 2.312, "hole_barrier_ev": 2.196, "r2scan_gap_at_one_k_point_ev": 2.231}, "mean_of_all_stacks": {"electron_barrier_ev": 2.664, "hole_barrier_ev": 1.844, "percent_with_a_gap": 100.0}, "partly_crystallised": false, "strongest_bragg_peak_of_the_cations": 0.23, "closest_pair_across_without_hydrogen": {"atoms": "Se–O", "angstrom": 2.79}, "hydrogens_on_no_anion": 0, "oxygens_with_two_or_more_hydrogens": 0, "silicons_with_under_four_anions": 0, "quench_ps": 14.4, "structure_from_learned_potential": {"lattice_angstrom": [[11.424, 0.0, 0.0], [-5.712, 9.894, 0.0], [0.0, 0.0, 27.223]], "sites_fractional": [["W", 0.167, 0.6631, 0.0706], ["Se", 0.8356, 0.331, 0.0096], ["Se", 0.8344, 0.3305, 0.1319], ["W", 0.3338, 0.9967, 0.0706], ["Se", 0.0012, 0.6642, 0.0096], ["Se", 0.0011, 0.6635, 0.1321], ["W", 0.1696, 0.1643, 0.0713], ["Se", 0.835, 0.8305, 0.0099], ["Se", 0.8345, 0.8304, 0.1321], ["W", 0.335, 0.4973, 0.0709], ["Se", 0.0022, 0.1642, 0.011], ["Se", 0.0016, 0.1643, 0.1319], ["W", 0.5015, 0.8302, 0.0708], ["Se", 0.1683, 0.497, 0.0097], ["Se", 0.1684, 0.4979, 0.1321], ["W", 0.5016, 0.3323, 0.0705], ["Se", 0.1678, 0.9972, 0.0099], ["Se", 0.1684, 0.997, 0.1322], ["W", 0.6682, 0.6636, 0.0709], ["Se", 0.3345, 0.3307, 0.0096], ["Se", 0.3354, 0.3315, 0.1322], ["W", 0.8346, 0.9966, 0.0711], ["Se", 0.5017, 0.6638, 0.0097], ["Se", 0.5016, 0.6642, 0.132], ["W", 0.6691, 0.1644, 0.0706], ["Se", 0.3347, 0.8302, 0.0097], ["Se", 0.3339, 0.8293, 0.1313], ["W", 0.8347, 0.4977, 0.0708], ["Se", 0.5015, 0.164, 0.0097], ["Se", 0.5018, 0.1654, 0.1306], ["W", 0.0014, 0.8303, 0.0711], ["Se", 0.6687, 0.4979, 0.0095], ["Se", 0.6682, 0.4974, 0.1321], ["W", 0.0019, 0.3319, 0.0711], ["Se", 0.6687, 0.9971, 0.0098], ["Se", 0.6681, 0.9974, 0.1316], ["O", 0.7318, 0.1754, 0.3754], ["Y", 0.1193, 0.8626, 0.3281], ["O", 0.2586, 0.7253, 0.6832], ["Y", 0.571, 0.482, 0.4253], ["Y", 0.4452, 0.578, 0.3329], ["Si", 0.8251, 0.0644, 0.7187], ["Si", 0.9567, 0.6317, 0.7394], ["Y", 0.0051, 0.1728, 0.823], ["O", 0.4251, 0.9947, 0.3392], ["Y", 0.5741, 0.0779, 0.7593], ["O", 0.2088, 0.0823, 0.2966], ["O", 0.9221, 0.7858, 0.5007], ["Y", 0.5919, 0.3784, 0.7564], ["O", 0.0538, 0.8037, 0.6002], ["O", 0.3822, 0.4839, 0.4066], ["O", 0.6553, 0.386, 0.3647], ["Y", 0.8277, 0.5904, 0.3538], ["O", 0.163, 0.9895, 0.7029], ["O", 0.0271, 0.5379, 0.7191], ["O", 0.9126, 0.479, 0.2968], ["O", 0.4499, 0.2533, 0.4235], ["O", 0.0714, 0.7529, 0.7693], ["Y", 0.2709, 0.4227, 0.7355], ["O", 0.5304, 0.8071, 0.4646], ["O", 0.5965, 0.7608, 0.791], ["Y", 0.676, 0.2784, 0.4312], ["O", 0.8247, 0.1176, 0.7748], ["O", 0.7577, 0.9598, 0.4017], ["Y", 0.6231, 0.0103, 0.5098], ["O", 0.2217, 0.7092, 0.4788], ["O", 0.6968, 0.2707, 0.7152], ["Y", 0.6752, 0.1648, 0.646], ["O", 0.6274, 0.2319, 0.2777], ["Y", 0.1974, 0.7382, 0.557], ["O", 0.6896, 0.2603, 0.8107], ["Y", 0.0533, 0.7293, 0.4548], ["O", 0.6205, 0.3499, 0.5135], ["O", 0.5482, 0.2594, 0.6128], ["O", 0.6671, 0.653, 0.3733], ["O", 0.4627, 0.64, 0.7096], ["O", 0.0893, 0.0631, 0.7892], ["O", 0.5043, 0.0957, 0.5408], ["Y", 0.5153, 0.6674, 0.543], ["O", 0.3423, 0.4929, 0.505], ["O", 0.8076, 0.5331, 0.4397], ["O", 0.0173, 0.342, 0.3514], ["Y", 0.625, 0.5661, 0.6511], ["O", 0.2489, 0.4858, 0.2944], ["Y", 0.7922, 0.5695, 0.5222], ["Y", 0.4672, 0.2209, 0.3326], ["O", 0.6696, 0.9975, 0.601], ["O", 0.6682, 0.9734, 0.7044], ["O", 0.194, 0.7534, 0.2861], ["Y", 0.4811, 0.8176, 0.6561], ["O", 0.7565, 0.271, 0.5721], ["Si", 0.0597, 0.0085, 0.419], ["O", 0.9386, 0.8753, 0.3928], ["O", 0.579, 0.8206, 0.3132], ["O", 0.4828, 0.5068, 0.593], ["O", 0.9089, 0.102, 0.3032], ["O", 0.5012, 0.9979, 0.2259], ["O", 0.3461, 0.6965, 0.3683], ["O", 0.9129, 0.0014, 0.6002], ["O", 0.481, 0.3764, 0.691], ["Y", 0.1329, 0.5663, 0.3307], ["Y", 0.9664, 0.3614, 0.5236], ["Y", 0.9156, 0.1841, 0.4118], ["O", 0.0462, 0.679, 0.3764], ["O", 0.9413, 0.1663, 0.8933], ["Y", 0.2997, 0.3412, 0.5645], ["O", 0.4599, 0.0056, 0.676], ["Si", 0.7523, 0.9169, 0.5909], ["Y", 0.0493, 0.2004, 0.6383], ["O", 0.4559, 0.4855, 0.7832], ["Y", 0.0699, 0.9754, 0.5473], ["O", 0.8032, 0.5834, 0.6063], ["O", 0.4283, 0.1442, 0.751], ["O", 0.9876, 0.5661, 0.5234], ["Y", 0.773, 0.822, 0.4564], ["O", 0.5281, 0.0539, 0.4464], ["O", 0.2604, 0.1887, 0.5085], ["Y", 0.3593, 0.0776, 0.4759], ["O", 0.3939, 0.7528, 0.5815], ["Si", 0.6058, 0.251, 0.5588], ["O", 0.7989, 0.2018, 0.4772], ["Si", 0.9551, 0.6671, 0.6288], ["Si", 0.0928, 0.0626, 0.7308], ["Si", 0.5531, 0.6292, 0.7547], ["O", 0.9987, 0.0386, 0.4687], ["Y", 0.367, 0.1677, 0.6679], ["Y", 0.2603, 0.886, 0.7356], ["Y", 0.1575, 0.2663, 0.3147], ["O", 0.0784, 0.3542, 0.4578], ["O", 0.3857, 0.3549, 0.3204], ["O", 0.0461, 0.5851, 0.6261], ["Y", 0.4112, 0.8571, 0.2838], ["O", 0.9261, 0.6806, 0.6868], ["O", 0.111, 0.1532, 0.3889], ["O", 0.8309, 0.5118, 0.768], ["O", 0.1785, 0.9689, 0.4207], ["O", 0.4142, 0.877, 0.7833], ["O", 0.2031, 0.9092, 0.5197], ["O", 0.6597, 0.7722, 0.619], ["O", 0.1699, 0.4559, 0.6702], ["O", 0.7247, 0.8839, 0.5319], ["O", 0.8822, 0.2015, 0.684], ["O", 0.0915, 0.3164, 0.5728], ["O", 0.9342, 0.0128, 0.7107], ["O", 0.6748, 0.6138, 0.7322], ["Si", 0.1335, 0.5743, 0.6729], ["Y", 0.3335, 0.6315, 0.4455], ["Y", 0.2381, 0.3083, 0.4496], ["O", 0.1781, 0.218, 0.7081], ["O", 0.9096, 0.7724, 0.3043], ["Y", 0.8869, 0.346, 0.7578], ["Y", 0.5514, 0.9336, 0.3887], ["O", 0.6395, 0.6202, 0.4899], ["O", 0.0894, 0.359, 0.7825], ["O", 0.2109, 0.1582, 0.6118], ["Y", 0.8222, 0.2435, 0.3058], ["Y", 0.7999, 0.8841, 0.3289], ["H", 0.5816, 0.153, 0.2557], ["H", 0.907, 0.5161, 0.2657], ["H", 0.2164, 0.077, 0.2614], ["H", 0.4739, 0.0297, 0.198], ["H", 0.694, 0.2587, 0.8459], ["H", 0.9349, 0.1643, 0.9284], ["H", 0.6354, 0.757, 0.8218], ["H", 0.4419, 0.812, 0.7915]]}, "structure_after_r2scan": {"lattice_angstrom": [[11.424, 0.0, 0.0], [-5.712, 9.894, 0.0], [0.0, 0.0, 27.223]], "sites_fractional": [["W", 0.1532, 0.6627, 0.0893], ["Se", 0.822, 0.3315, 0.0288], ["Se", 0.8216, 0.3302, 0.1516], ["W", 0.3212, 0.997, 0.0896], ["Se", 0.9866, 0.664, 0.0286], ["Se", 0.9884, 0.6638, 0.1517], ["W", 0.1558, 0.1647, 0.0901], ["Se", 0.8219, 0.8304, 0.0287], ["Se", 0.8219, 0.8318, 0.1518], ["W", 0.3208, 0.4976, 0.0902], ["Se", 0.9891, 0.1648, 0.0288], ["Se", 0.9886, 0.1643, 0.1514], ["W", 0.4886, 0.8316, 0.0898], ["Se", 0.1547, 0.4968, 0.0283], ["Se", 0.1543, 0.4981, 0.1516], ["W", 0.4881, 0.3333, 0.0895], ["Se", 0.1543, 0.9973, 0.0288], ["Se", 0.1559, 0.9977, 0.1515], ["W", 0.6555, 0.6648, 0.0904], ["Se", 0.3209, 0.3317, 0.0285], ["Se", 0.3216, 0.3316, 0.1517], ["W", 0.8221, 0.9975, 0.0896], ["Se", 0.4885, 0.6641, 0.029], ["Se", 0.4879, 0.6651, 0.1516], ["W", 0.6556, 0.1639, 0.0898], ["Se", 0.3213, 0.8304, 0.0282], ["Se", 0.319, 0.8277, 0.1502], ["W", 0.821, 0.4976, 0.0904], ["Se", 0.4886, 0.165, 0.0285], ["Se", 0.4889, 0.1677, 0.1495], ["W", 0.9881, 0.8308, 0.0904], ["Se", 0.6557, 0.4991, 0.0287], ["Se", 0.6545, 0.4979, 0.1518], ["W", 0.9888, 0.3315, 0.0901], ["Se", 0.6553, 0.9976, 0.0282], ["Se", 0.6566, 0.9976, 0.1509], ["O", 0.738, 0.1753, 0.3703], ["Y", 0.1191, 0.8585, 0.3227], ["O", 0.2633, 0.7278, 0.6764], ["Y", 0.5737, 0.4818, 0.4205], ["Y", 0.4472, 0.5734, 0.3264], ["Si", 0.8301, 0.0665, 0.7138], ["Si", 0.9626, 0.6341, 0.7335], ["Y", 0.0088, 0.1751, 0.8199], ["O", 0.424, 0.9883, 0.3369], ["Y", 0.5796, 0.0795, 0.7537], ["O", 0.2117, 0.0781, 0.2916], ["O", 0.9267, 0.7848, 0.4943], ["Y", 0.5964, 0.3793, 0.7509], ["O", 0.0596, 0.8052, 0.5939], ["O", 0.3862, 0.4844, 0.3998], ["O", 0.6528, 0.3832, 0.3615], ["Y", 0.829, 0.5872, 0.349], ["O", 0.1684, 0.9934, 0.6984], ["O", 0.033, 0.5401, 0.7133], ["O", 0.9112, 0.474, 0.2922], ["O", 0.4391, 0.2529, 0.4178], ["O", 0.0774, 0.756, 0.7632], ["Y", 0.272, 0.4247, 0.7308], ["O", 0.5368, 0.8103, 0.4577], ["O", 0.5972, 0.7595, 0.7857], ["Y", 0.6855, 0.2812, 0.4261], ["O", 0.829, 0.1189, 0.77], ["O", 0.7653, 0.9599, 0.3948], ["Y", 0.6295, 0.0133, 0.5052], ["O", 0.2281, 0.7075, 0.4732], ["O", 0.7009, 0.2718, 0.7094], ["Y", 0.6795, 0.1667, 0.6401], ["O", 0.6264, 0.2289, 0.2763], ["Y", 0.2036, 0.7391, 0.5509], ["O", 0.6947, 0.2623, 0.8049], ["Y", 0.0595, 0.7291, 0.4495], ["O", 0.6219, 0.3475, 0.5065], ["O", 0.5529, 0.2633, 0.6066], ["O", 0.6719, 0.6522, 0.3687], ["O", 0.4652, 0.6419, 0.7039], ["O", 0.0951, 0.0704, 0.7843], ["O", 0.5062, 0.0945, 0.5359], ["Y", 0.5206, 0.6678, 0.5372], ["O", 0.3506, 0.4916, 0.4978], ["O", 0.8117, 0.5295, 0.4345], ["O", 0.0194, 0.3369, 0.3444], ["Y", 0.6298, 0.5655, 0.645], ["O", 0.2506, 0.4842, 0.2881], ["Y", 0.7971, 0.5692, 0.5161], ["Y", 0.463, 0.2165, 0.3303], ["O", 0.6769, 0.0001, 0.5954], ["O", 0.6732, 0.9757, 0.699], ["O", 0.191, 0.7468, 0.2811], ["Y", 0.4868, 0.8195, 0.6498], ["O", 0.7593, 0.271, 0.5653], ["Si", 0.0636, 0.007, 0.412], ["O", 0.9439, 0.8729, 0.3859], ["O", 0.5825, 0.816, 0.309], ["O", 0.4865, 0.5078, 0.5874], ["O", 0.9078, 0.0971, 0.2962], ["O", 0.495, 0.9937, 0.2283], ["O", 0.3457, 0.6918, 0.361], ["O", 0.9182, 0.0014, 0.5941], ["O", 0.488, 0.3768, 0.6852], ["Y", 0.1312, 0.5605, 0.3254], ["Y", 0.9744, 0.3622, 0.5173], ["Y", 0.9221, 0.183, 0.406], ["O", 0.048, 0.6758, 0.3713], ["O", 0.9639, 0.1808, 0.8923], ["Y", 0.3039, 0.3415, 0.5585], ["O", 0.4663, 0.0084, 0.6695], ["Si", 0.7575, 0.9173, 0.5852], ["Y", 0.054, 0.2002, 0.6327], ["O", 0.4584, 0.4852, 0.7765], ["Y", 0.0741, 0.9756, 0.5405], ["O", 0.8089, 0.585, 0.6], ["O", 0.4334, 0.1446, 0.7452], ["O", 0.9934, 0.567, 0.5174], ["Y", 0.778, 0.8224, 0.4501], ["O", 0.5365, 0.0602, 0.4415], ["O", 0.2609, 0.1851, 0.5033], ["Y", 0.3633, 0.0783, 0.4701], ["O", 0.4007, 0.7553, 0.5749], ["Si", 0.6084, 0.251, 0.5527], ["O", 0.806, 0.2015, 0.4715], ["Si", 0.9608, 0.6689, 0.6227], ["Si", 0.098, 0.0668, 0.7259], ["Si", 0.5558, 0.6297, 0.7485], ["O", 0.0013, 0.0363, 0.4617], ["Y", 0.3723, 0.1697, 0.6621], ["Y", 0.2664, 0.8886, 0.7291], ["Y", 0.1591, 0.264, 0.3069], ["O", 0.0852, 0.3526, 0.4516], ["O", 0.3853, 0.3518, 0.3144], ["O", 0.0499, 0.5853, 0.62], ["Y", 0.407, 0.8421, 0.2845], ["O", 0.9328, 0.6829, 0.6806], ["O", 0.1139, 0.1514, 0.3819], ["O", 0.8359, 0.5137, 0.7615], ["O", 0.1832, 0.9689, 0.4146], ["O", 0.4183, 0.8778, 0.7766], ["O", 0.2061, 0.9072, 0.5125], ["O", 0.6637, 0.7729, 0.6134], ["O", 0.175, 0.4578, 0.6642], ["O", 0.7291, 0.8844, 0.526], ["O", 0.8877, 0.2037, 0.6791], ["O", 0.0964, 0.3164, 0.567], ["O", 0.9393, 0.0148, 0.7054], ["O", 0.6785, 0.6162, 0.7259], ["Si", 0.1385, 0.5761, 0.6668], ["Y", 0.3395, 0.6318, 0.4388], ["Y", 0.2463, 0.3056, 0.4425], ["O", 0.1829, 0.2212, 0.7024], ["O", 0.9096, 0.7659, 0.2983], ["Y", 0.8912, 0.3476, 0.7519], ["Y", 0.5622, 0.9395, 0.3845], ["O", 0.6453, 0.6209, 0.4845], ["O", 0.0908, 0.3579, 0.7774], ["O", 0.2166, 0.1607, 0.6064], ["Y", 0.8243, 0.2393, 0.2994], ["Y", 0.8023, 0.88, 0.3223], ["H", 0.5803, 0.1459, 0.2566], ["H", 0.9072, 0.5143, 0.2615], ["H", 0.2212, 0.0722, 0.2565], ["H", 0.4366, 0.0242, 0.2152], ["H", 0.6984, 0.2627, 0.8402], ["H", 0.9586, 0.1802, 0.9273], ["H", 0.6339, 0.754, 0.8168], ["H", 0.4467, 0.8131, 0.7841]]}, "definitions": "The barrier for holes is the channel's valence edge less the insulator's, and that for electrons is the insulator's conduction edge less the channel's. By our own rule, the glass's valence edge passes over one filled level for every 20 anions, which in oxides usually puts it 0.2 to 0.7 eV under the highest, and with nitrogen can put it further. Its conduction edge passes over up to as many empty levels that are spread over fewer than ten atoms.", "run_times": ["r²SCAN and HSE06 on the channel in our DFT code, 2 runs (3 to 12 atoms): 24 to 45 s each on 16 vCPUs (AMD EPYC, Intel Xeon).", "melt, quench and vibrations of the glass with PET-MAD, 6 runs (104 atoms): 2,905 to 3,006 s each on 4 vCPUs (AMD EPYC).", "r²SCAN relaxation of the glass in our DFT code, 6 runs (104 atoms): 149 to 583 s each on 16 vCPUs (AMD EPYC, Intel Xeon).", "levels of the glass in our DFT code, once with HSE06 and twice with dielectric-dependent PBE0, 6 runs (104 atoms): 224 to 432 s each on 16 vCPUs (AMD EPYC, Intel Xeon).", "melt and quench of the film with PET-MAD, 16 runs (129 atoms): 1,687 to 2,812 s each on 4 vCPUs (AMD EPYC).", "relaxation of the sheet on the film with PET-MAD and D3, 16 runs (165 atoms): 199 to 352 s each on 4 vCPUs (Intel Xeon).", "r²SCAN+rVV10 relaxation of the stack in our DFT code, 16 runs (165 atoms): 76 to 188 s each on 16 vCPUs (AMD EPYC)."]}